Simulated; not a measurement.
{"formula": "TlSrBr2Cl", "space_group": "Cmcm", "property": "Bader charges", "method": {"name": "r²SCAN+rVV10, with Bader's analysis of the density", "program": "our DFT code", "known_error": "In our tests on over 100 crystals, our DFT code's and VASP's mean charges of an element differed by 0.01 e in the median, and by about 0.3 e at most, in perchlorates, where our DFT code's match a calculation with all the electrons."}, "notes": ["A Bader charge is not an oxidation state: in a salt it's usually smaller, and in an alloy it also counts how the atoms share the space.", "Our own script averages the atoms' charges, and gives any maximum of the density on a bond between two like atoms of a non-metal or metalloid to those atoms.", "The values leave out spin–orbit coupling.", "The remaining notes are on the crystal's structure and ground state.", "Without spin–orbit coupling, the gap in r²SCAN+rVV10 of a halide of Tl or Pb is typically about 10% too narrow.", "With spin–orbit coupling a gap in r²SCAN+rVV10 is usually too narrow, so it needn't be nearer the real one than the gap without."], "values": {"mean_charges_e": {"Tl": 0.73, "Sr": 1.6, "Br": -0.76, "Cl": -0.79}, "mean_basin_volumes_Å3": {"Tl": 31.3, "Sr": 19.1, "Br": 40.1, "Cl": 34.9}}, "structure": {"cell": {"a": 4.438, "b": 14.143, "c": 10.546}, "sites": [["Tl", "4c", 0, 0.2637, 0.25], ["Sr", "4a", 0, 0, 0], ["Br", "8f", 0, 0.3591, 0.5567], ["Cl", "4c", 0, 0.9228, 0.25]], "relaxed_in": "r²SCAN+rVV10", "starting_structure": "a calculated one, made by putting other elements into a structure from the Materials Project or the Crystallography Open Database and relaxing it with the learned potential PET-OMat"}, "ground_state": {"method": "r²SCAN+rVV10", "program": "our DFT code", "energy_above_hull_meV_per_atom": 51, "magnetic_order": "none"}, "run_times": {"this_property": ["Our DFT code, r²SCAN+rVV10 single point with Bader charges (10 atoms, 144 k-points): 25 s on 4 vCPUs (AMD EPYC)."]}}